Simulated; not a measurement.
{"formula": "C12H10Cl2HgN2O4", "space_group": "P-1", "property": "dielectric response", "method": {"name": "r²SCAN perturbation theory for the field, and r²SCAN+rVV10 finite displacements for the vibrations, at 0 K", "program": "dft"}, "notes": ["Any group that turns in the real crystal, and would add to the static permittivity, is held here in one orientation.", "The indices and the reflectance, at normal incidence, hold well below the gap and above the vibrations, and the polarisability is by Clausius and Mossotti's relation. A single permittivity is a mean over directions, and the single index and the reflectance follow from the mean electronic permittivity. The principal indices are listed lowest first, and the birefringence is their spread.", "Tensors have x along a and y in the plane of a and b, and a Born tensor is that of the atom at its site's listed position, with a row for each direction of the field. An element's sites are numbered in the structure's order.", "The listed frequencies are harmonic, at Γ and transverse, with each degenerate set given once. Stability away from Γ wasn't calculated.", "The values leave out spin–orbit coupling.", "The remaining notes are on the crystal's structure and ground state.", "The gap in r²SCAN+rVV10 is typically 20 to 30% too narrow, by our tests."], "caution": "Some of these results are doubtful; see the notes after them.", "structure": {"cell": {"a": 3.726, "b": 6.483, "c": 14.311, "alpha": 98.81, "beta": 96.02, "gamma": 96.58}, "sites": [["N", "2i", 0.063, 0.22, 0.1547], ["H", "2i", 0.0647, 0.5219, 0.4089], ["H", "2i", 0.1355, 0.5282, 0.8958], ["H", "2i", 0.1411, 0.3217, 0.7345], ["H", "2i", 0.2606, -0.0189, 0.2154], ["H", "2i", 0.388, 0.1484, 0.536], ["Hg", "1a", 0, 0, 0], ["C", "2i", 0.0641, 0.4381, 0.3373], ["C", "2i", 0.0455, 0.5891, 0.8322], ["C", "2i", 0.0484, 0.475, 0.7417], ["C", "2i", 0.1728, 0.1354, 0.2299], ["C", "2i", 0.1786, 0.2391, 0.3228], ["C", "2i", 0.3113, 0.1338, 0.4012], ["O", "2i", 0.2777, 0.2293, 0.4871], ["O", "2i", 0.4463, 0.9683, 0.386], ["Cl", "2i", 0.4667, 0.7672, 0.0681]], "relaxed_in": "r²SCAN+rVV10", "starting_structure": "a measured one from the Crystallography Open Database"}, "values": {"static_permittivity": 4.9, "electronic_permittivity": 3.1, "ionic_permittivity": 1.8, "refractive_index": 1.76, "principal_refractive_indices": [1.593, 1.77, 1.907], "birefringence": 0.314, "reflectance_below_the_gap": 0.076, "electronic_polarisability_Å3_per_formula_unit": 33.1, "static_permittivity_tensor": [[4.97, -0.17, 0.34], [-0.17, 4.2, -0.46], [0.34, -0.46, 5.53]], "electronic_permittivity_tensor": [[2.76, -0.36, 0.08], [-0.36, 3.13, -0.24], [0.08, -0.24, 3.41]], "born_charges_e": [{"site": "N", "mean": -0.74, "tensor": [[-0.58, 0.16, -0.05], [0.17, -0.8, -0.02], [-0.09, -0.05, -0.83]]}, {"site": "H1", "mean": 0.15, "tensor": [[0.17, -0.01, 0], [0, 0.17, -0.01], [-0.01, 0, 0.11]]}, {"site": "H2", "mean": 0.22, "tensor": [[0.2, -0.05, 0.05], [-0.06, 0.28, 0.04], [0.05, -0.06, 0.18]]}, {"site": "H3", "mean": 0.11, "tensor": [[0.14, 0.07, 0.02], [0.1, 0.06, -0.05], [0.01, -0.02, 0.12]]}, {"site": "H4", "mean": 0.19, "tensor": [[0.16, -0.03, -0.07], [0, 0.15, 0.04], [-0.06, 0.1, 0.26]]}, {"site": "H5", "mean": 1.02, "tensor": [[0.58, -0.35, 0.42], [-0.39, 1.02, -0.74], [0.58, -0.94, 1.47]]}, {"site": "Hg", "mean": 2.55, "tensor": [[2.9, -0.02, -0.03], [-0.05, 2.14, 0.06], [-0.04, 0.19, 2.6]]}, {"site": "C1", "mean": 0.22, "tensor": [[0.06, -0.17, -0.02], [-0.19, 0.31, 0], [0.18, -0.31, 0.3]]}, {"site": "C2", "mean": 0.29, "tensor": [[0.14, -0.05, 0.07], [-0.06, 0.36, -0.39], [-0.19, 0.23, 0.36]]}, {"site": "C3", "mean": -0.26, "tensor": [[-0.07, -0.08, -0.12], [-0.09, 0.06, 0.33], [0.03, -0.05, -0.75]]}, {"site": "C4", "mean": 0.2, "tensor": [[0.11, -0.02, 0.03], [0.01, 0.09, 0.04], [0.1, -0.17, 0.39]]}, {"site": "C5", "mean": -0.53, "tensor": [[-0.18, 0.29, -0.11], [0.29, -0.56, 0.16], [-0.26, 0.54, -0.86]]}, {"site": "C6", "mean": 2.03, "tensor": [[1.05, -0.93, 0.02], [-0.92, 1.88, -0.43], [0.11, -0.61, 3.16]]}, {"site": "O1", "mean": -1.46, "tensor": [[-0.64, 0.32, -0.03], [0.36, -0.94, 0.28], [-0.11, 0.35, -2.79]]}, {"site": "O2", "mean": -1.45, "tensor": [[-1.03, 0.84, -0.19], [0.8, -1.9, 0.42], [-0.31, 0.65, -1.44]]}, {"site": "Cl", "mean": -1.26, "tensor": [[-1.55, 0.04, 0], [0.01, -1.24, 0.29], [-0.01, 0.24, -0.98]]}], "infrared_active_frequencies_cm-1": [22, 53, 75, 103, 107, 118, 123, 154, 159, 200, 202, 318, 390, 397, 433, 566, 650, 704, 708, 754, 835, 852, 979, 1001, 1018, 1029, 1044, 1065, 1131, 1168, 1219, 1331, 1348, 1357, 1455, 1481, 1503, 1599, 1624, 1683, 2868, 3163, 3179, 3186, 3193], "permittivity_that_each_adds": [0.02, 0.14, 0.26, 0.09, 0.28, 0.09, 0.19, 0.05, 0.16, 0.12, 0.06, 0.04, 0.0, 0.0, 0.0, 0.04, 0.0, 0.0, 0.01, 0.01, 0.0, 0.0, 0.0, 0.0, 0.01, 0.01, 0.0, 0.0, 0.0, 0.0, 0.0, 0.0, 0.02, 0.04, 0.0, 0.01, 0.0, 0.0, 0.01, 0.03, 0.07, 0.0, 0.0, 0.0, 0.0], "other_optical_frequencies_cm-1": [47, 70, 89, 92, 109, 114, 132, 136, 157, 204, 214, 269, 390, 435, 440, 526, 648, 684, 709, 752, 823, 852, 979, 1003, 1019, 1027, 1045, 1065, 1134, 1170, 1218, 1322, 1332, 1358, 1456, 1494, 1497, 1600, 1630, 1654, 2733, 3164, 3178, 3186, 3192], "highest_polar_longitudinal_frequency_cm-1": 3193}, "ground_state": {"method": "r²SCAN+rVV10", "program": "dft", "energy_above_hull_meV_per_atom": 214, "magnetic_order": "none"}, "notes_on_the_results": {"notes": ["Of the 1.80 that the ions add to the mean permittivity, 0.28 comes from the vibration at 107 cm⁻¹ (kinetic energy 32% Hg, 31% O, 18% Cl and 17% C), 0.26 from that at 75 cm⁻¹ (35% C, 19% Hg, 17% O and 17% N) and 0.19 from that at 123 cm⁻¹ (38% C, 22% O and 16% Cl). The lowest vibration that adds 0.1 or more is at 53 cm⁻¹ (36% Hg, 31% C and 25% O), and adds 0.14. The polar vibrations' mean frequency, weighted by what each adds and taken over inverse squares, is 105 cm⁻¹. That leaves out those under 53 cm⁻¹, which together add only 0.02.", "The lowest optical vibration's kinetic energy is 34% O, 32% Hg and 26% C, and the highest one's 91% H.", "The lowest vibration at Γ, at 22 cm⁻¹, is too near zero to tell whether the crystal would distort.", "A proton lies in a short hydrogen bond, which harmonic vibrations describe poorly.", "The structure's symmetry forbids piezoelectricity.", "The remaining notes are on the crystal's structure and ground state.", "Its volume ends 7% smaller than in the measured structure from which it began. The calculation leaves out thermal and zero-point expansion."], "on_the_method": {"known_error": "In our tests against measurements, in r²SCAN, electronic permittivities of main-group and closed-shell compounds were typically 4% too high (65 crystals), and static ones under 20 were 4% off (85, mostly measured at room temperature), but no tested crystal was molecular or hydrogen-bonded."}}, "run_times": {"this_property": ["r²SCAN+rVV10 finite-difference Γ-point phonons with their ground state (31 atoms, 48 k-points): 6.5 min on 16 vCPUs (AMD EPYC).", "r²SCAN DFPT permittivity and Born charges with their ground state (31 atoms, 48 k-points, further k-points of its own for the field's response): 16 s on 16 vCPUs (AMD EPYC).", "Together these used 1.8 vCPU-hours."]}}